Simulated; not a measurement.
{"film": "amorphous InGaZnO₄ (cooled at 270 K/ps)", "defect": "an oxygen vacancy", "method": "Plane-wave PAW DFT in VASP 6.6.1, with the potentials In_d, Ga_d_GW, Zn, O and H, at 450 eV, in a periodic amorphous cell of about 72 metal atoms, made self-consistent at the one k-point (¼, ¼, ¼). Each run begins with a rough one in PBEsol, which in a charged cell gives a BRMIX warning, as it starts from neutral atoms. Every run is a single point at a structure that r²SCAN relaxed in our DFT code, in a cell that a learned potential had quenched. A defect's structure is a minimum from a search about one site. It needn't be the lowest there, nor its charge the stable one. The cell has one defect for about 100 O, and a uniform background cancels any charge. Its O are matched to the perfect film's by the least movement, which also names any vacant site, and a distance from the defect is from the nearest of that site and its H. r²SCAN and LAK are meta-GGAs, and HSE06 is a screened hybrid. A shift is a core electron's binding energy, as XPS sees it, less its element's mean in the perfect cell. An initial-state shift has no hole, and is that of the depth of r²SCAN's 1s level, for the metals too. A shift with the hole comes from the cost in total energy of taking an electron from one atom's O 1s, In 3d, Ga 2p or Zn 2p shell and out of the cell, while the valence electrons relax, without spin, and the atoms and the other core electrons are held. That cost less the 1s level's depth is set against its mean over eight O, or two atoms of that metal, drawn at random from the perfect cell, and the difference is added to the initial-state shift. A defect's cell is aligned with the perfect one on the levels of the half of the atoms that lie furthest from the defect. The atoms described are any hydroxyl's O, the nearest metal to any H on metal and, where electrons are trapped, the nearby metal or pair of metals whose spheres gain most s electrons in r²SCAN. Beside an H, those must also match the metals that hold the electrons in our DFT code. If that leaves no O or no metal, the most changed one is added, which is that within 4 Å whose 1s level the defect moves most, up or down. In, Ga and Zn count as bonded to O within 2.65, 2.35 and 2.5 Å, and to H within 2.45, 2.2 and 2.25, and H to O within 1.3.", "film's_making": "The film is modelled by 8 cubic, periodic and stoichiometric cells of 168 atoms, with no surface and no hydrogen of their own. A learned potential cooled each from a melt, at 270 K/ps from 1,900 to 700 K, at no pressure. r²SCAN relaxed the cells to zero pressure, though a cube keeps a shear stress of about 1 GPa, and aged them: it put a vacancy (neutral, and +2) or a proton at each O, or a hydride beside each metal atom, relaxed, undid that and relaxed again, and kept any form that was over 0.04 eV lower with no O–O or metal–metal bond. A wider search can still find lower ones. A sputtered or ALD film isn't made so, and its structure may differ.", "known_errors": "An initial-state shift can have the wrong sign beside a defect: in our first 450 or so defects, r²SCAN's hole added 0.4 to 1.0 eV at a hydroxyl, and took 0.3 to 1.0 eV from a metal with trapped electrons, 0.2 ± 0.1 from a hydride's metal and 0.1 ± 0.2 from an O beside a vacancy. Beside a charged defect that was alone, with no free carriers, the shifts would be roughly 0.2 eV higher for each positive charge and lower for each negative one, which can be 100% of them, and that isn't added. The few drawn atoms leave the zero of the shifts with a hole unsure by about 0.04 eV, or 8% of a shift of 0.5 eV. In five defects' cells, a cutoff of 600 eV or four k-points moved r²SCAN's shifts by at most 0.01 eV, or 2% of their mean size. Between gases, such shifts were within about 5% of those of PySCF with all electrons, though each metal had only two or three gases. No larger cell was tried, and no second code has repeated a film.", "lab_check": "Against hydroxyls' measured O 1s shifts in eight crystalline hydroxides and oxyhydroxides, r²SCAN's were 14% (0.16 eV) off on average, mostly too small, which passes our bar of 25%. LAK's and HSE06's were 12% off. In amorphous InGaZnO₄, ZnGa₂O₄ and ZnAl₂O₄, seven separations of O 1s from a metal's line, less the same in that metal's own oxide, were 92% (0.23 eV) off in r²SCAN, which misses that bar, though the sources themselves scatter by 0.1 to 0.3 eV. The shifts of metal–metal bonds in GaSe and InSe had the right sign and were 33% too small, but are too few for a test. No shift at a vacancy or a hydride was checked.", "series": "XPS shifts: oxygen vacancies in amorphous InGaZnO₄ (cooled at 270 K/ps)", "cell": {"name": "cell 7, site 73", "atoms_with_no_defect": "In24 Ga24 Zn24 O96", "side_Å": 12.9, "film's_density_g/cm³": 5.75}, "charge": "+2", "metals_about_the_vacant_site_in_the_perfect_film": "GaZn2", "atoms_within_4_Å_of_the_defect_or_described_below,_by_their_numbers_in_this_cell,_xyz_in_Å": "the vacant site: 0.00 0.00 0.00; Ga 29: -0.47 -0.97 -1.69; O 129: -1.69 0.36 -1.04; O 107: 0.56 -2.20 -0.78; O 132: 0.25 2.54 -1.23; O 119: -0.80 0.91 2.58; Ga 25: -1.55 2.30 -1.15; Zn 58: 0.89 -2.67 1.11; Zn 66: 1.61 2.57 0.18; Ga 39: -2.89 -0.93 -0.43; O 105: -2.46 -1.44 1.30; Zn 49: -1.15 -0.99 2.90; O 138: 2.61 -1.66 1.14; O 115: 3.05 1.28 0.12; O 111: 0.05 -0.41 -3.30; O 75: -1.99 -2.16 -1.66; O 118: 0.54 -1.81 2.82; O 157: -2.11 2.82 0.52; Ga 26: -2.25 1.91 2.12; Ga 46: 3.24 0.78 -1.59; Ga 31: 0.70 1.75 3.22; Ga 30: 2.27 -2.59 -1.47; O 78: 2.93 -0.99 -2.18; O 73: 1.21 3.05 2.01; Ga 47: 2.49 -1.00 2.88", "about_this_form": ["A wider search in r²SCAN has since found a lower form at this site and charge.", "The film doesn't go back once this defect is undone, so its changes include a lasting rearrangement."], "atoms": [{"line": "O 1s of atom 111", "is": "the most changed O within 4 Å", "neighbours_(and_how_many_O_each_metal_has)": "Ga at 1.78 Å (4 O), Zn at 1.89 Å (4 O), Zn at 1.96 Å (6 O)", "from_the_defect_Å": 3.32, "in_the_perfect_film": "Ga at 1.79 Å (4 O), Zn at 1.95 Å (5 O), Zn at 1.96 Å (4 O)", "moved_from_there_Å": 0.27, "initial-state_shift_in_r²SCAN_eV": 0.27, "of_which_the_change_from_the_perfect_film_eV": 0.45, "shift_with_the_hole_eV": {"r²SCAN": 0.48, "LAK": 0.5, "HSE06": 0.47}}, {"line": "Ga 2p of atom 29", "is": "the most changed metal within 4 Å", "neighbours": "O at 1.78, 1.84, 1.92 and 1.93 Å; nearest metal Ga at 2.73 Å", "from_the_defect_Å": 2.01, "in_the_perfect_film": "O at 1.79, 1.83, 1.89 and 1.97 Å; nearest metal Zn at 2.78 Å", "moved_from_there_Å": 0.22, "initial-state_shift_in_r²SCAN_eV": 0.76, "of_which_the_change_from_the_perfect_film_eV": 0.58, "shift_with_the_hole_eV": {"r²SCAN": 0.8, "LAK": 0.8, "HSE06": 0.82}}], "other_atoms_within_4_Å": {"columns": "the atom (and its neighbours), its distance from the defect in Å, its initial-state shift in r²SCAN, and the change in that from the perfect film, in eV", "rows": ["O 129 (Ga3, was Ga2Zn) 2.01 0.96 0.40", "O 107 (InGa2Zn) 2.40 0.86 0.41", "O 132 (InGaZn, was InGaZn2) 2.84 -0.16 -0.15", "O 119 (Ga2Zn) 2.85 0.45 0.19", "Ga 25 (4 O) 3.00 0.11 -0.05", "Zn 58 (5 O, was 4 O) 3.02 -0.24 -0.04", "Zn 66 (4 O) 3.04 0.12 0.32", "Ga 39 (4 O) 3.06 0.73 0.10", "O 105 (In2GaZn, was In2Ga) 3.14 0.47 0.21", "Zn 49 (4 O) 3.27 0.01 -0.06", "O 138 (Ga2Zn) 3.30 -0.44 0.28", "O 115 (GaZn2) 3.31 0.01 0.25", "O 75 (InGa2Zn) 3.37 0.95 0.25", "O 118 (InGaZn2) 3.40 -0.06 0.08", "O 157 (Ga2Zn) 3.56 -0.02 -0.09", "Ga 26 (4 O) 3.63 0.07 -0.16", "Ga 46 (4 O) 3.70 0.14 0.26", "Ga 31 (4 O) 3.73 0.21 0.12", "Ga 30 (4 O) 3.75 0.08 0.20", "O 78 (Ga2Zn2) 3.79 0.69 0.14", "O 73 (Ga2Zn) 3.85 0.45 0.20", "Ga 47 (5 O) 3.94 -0.14 0.17"]}, "initial-state_shifts_in_r²SCAN_of_the_cell's_95_O": {"mean_change_from_the_perfect_film_of_the_13_within_4_Å_eV": 0.2, "greatest_eV": {"here": 0.96, "at_the_same_sites_in_the_perfect_film": 0.7}, "number_over_+0.8_eV": {"here": 3, "at_the_same_sites_in_the_perfect_film": 0}}, "rough_addition_to_the_shifts_beside_the_defect_if_it_were_alone,_with_no_background_or_free_carriers,_as_a_point_charge_in_the_film's_calculated_static_permittivity_eV": 0.42, "mean_seconds_for_one_hole_on_16_vCPUs,_with_the_last_two_starting_from_r²SCAN's_orbitals": {"the start in PBEsol": 209, "r²SCAN": 422, "LAK": 385, "HSE06": 2322}, "run_times": ["r²SCAN ground state, with core levels and field gradients, in VASP, 2 runs (167 to 168 atoms): 680 to 818 s each on 16 vCPUs (AMD EPYC).", "single points with a core hole in r²SCAN, then LAK, then HSE06, in VASP, 2 runs (167 atoms): 2,888 to 3,793 s each on 16 vCPUs (Intel Xeon).", "LAK ground state, with core levels and field gradients, in VASP (167 atoms): 858 s on 16 vCPUs (AMD EPYC).", "HSE06 ground state, with core levels and field gradients, in VASP (167 atoms): 3,649 s on 16 vCPUs (Intel Xeon)."]}